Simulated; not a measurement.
{"formula": "CsZnNpTe3", "space_group": "Cmcm", "property": "band gap", "method": {"name": "HSE06, without phonons or spin–orbit coupling", "program": "dft", "known_error": "We have no test on such magnets, and in our tests on four magnetic dioxides of actinides HSE06 missed the measured gap by 0.3 eV on average."}, "notes": ["The least direct gap is taken within one spin.", "Spin–orbit coupling, which is left out, splits the 5f bands of neptunium, and may change this gap markedly.", "Coordinates of k are in the reciprocal axes of the conventional cell.", "The remaining notes are on the crystal's structure and ground state.", "A partly filled 5f shell has several states in r²SCAN, and a calculation can end in one that is up to 0.1 eV per atom above the lowest, with another gap and another ranking of the magnetic orders.", "The ground state's moments on neptunium are the spins alone, without the orbital moments that spin–orbit coupling brings. The real moments on neptunium, and their order, may be quite different, or they may vanish.", "r²SCAN+rVV10 can choose the wrong magnetic order, or give one to a crystal that really has none."], "caution": "The crystal's structure or ground state is in some doubt; see the notes after the results.", "structure": {"cell": {"a": 4.477, "b": 16.66, "c": 11.892}, "sites": [["Cs", "4c", 0, 0.2571, 0.25], ["Zn", "4c", 0, 0.541, 0.25], ["Np", "4a", 0, 0, 0], ["Te", "4c", 0, 0.9418, 0.25], ["Te", "8f", 0, 0.3744, 0.5626]], "relaxed_in": "r²SCAN+rVV10", "starting_structure": "a calculated one from the Alexandria database"}, "values": {"band_gap_eV": 1.52, "gap_type": "indirect", "valence_top_at": "Γ", "conduction_bottom_at": "zone-boundary point k = (0, 1, 0)", "least_direct_gap_eV": 1.57, "least_direct_gap_at": "Γ", "band_gap_with_spin_orbit_eV": null}, "ground_state": {"method": "r²SCAN+rVV10", "program": "dft", "energy_above_hull_meV_per_atom": 0, "band_gap_eV": 0.83, "band_gap_with_spin_orbit_eV": 0.65, "magnetic_order": "ferromagnetic", "kind_of_order_is_decided_in_this_method": false}, "notes_on_the_results": {"notes": ["Both edges belong to the majority spin.", "HSE06 with spin–orbit coupling isn't set up here for magnets. The change that the coupling makes in r²SCAN+rVV10 would leave a gap of 1.34 eV, but what it does to this partly filled shell there needn't hold in HSE06.", "The remaining notes are on the crystal's structure and ground state.", "The magnetic order is undecided, since the lowest states are too close to rank with confidence.", "A run with spin–orbit coupling can settle in several states, so it was started both afresh and from the saved density of a run without the coupling. The start from the density gives the values with the coupling, since it ended 199 meV per Np atom below the fresh start, which had a gap of 0.13 eV. These starts can't rule out a still lower state. Each run that read the density was on the DFT code, and its time includes a repeat of the run that saved it."]}, "run_times": {"this_property": ["HSE06 single point with band energies, 2 runs (12 atoms, 20 k-points, bands at 5 k-points, spin-polarised): 12 to 14 min each on 16 vCPUs (Intel Xeon).", "PBEsol+U single point, 2 runs (12 atoms, 10 k-points, spin-polarised): 19 s to 5.4 min each on 4 vCPUs (Intel Xeon).", "PBEsol+U search for the lowest filling of the orbitals (12 atoms, 10 k-points, spin-polarised, light settings): 4.4 min on 4 vCPUs (Intel Xeon).", "Together these used 7.7 vCPU-hours."]}}